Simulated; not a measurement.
{"fragment": "H2O2", "formula": "H2O2", "covered_by": "CH2CHCH2*, 3 in the cell, or 3.0 a nm²", "face": "Rh(111)", "about": "Part of a network of reactions for the thermal atomic layer deposition of Rh on itself. The slab was cut from the crystal at rev-vdW-DF2's lattice (a = 3.811 Å), and is 6.6 Å thick, with its lowest 50% of atoms held. In rev-vdW-DF2's tests of this slab with Cl, CO and an adatom, a finer k-mesh than the energies' moved an energy of adsorption by up to 0.01 eV (0.6%), a wider cell (where the site was the same) by 0.04 eV (2.1%), and more held layers by 0.06 eV (3.0%), where the percentages are of those energies' mean size. The clean slab has no moment in rev-vdW-DF2, but r²SCAN+rVV10 has a magnetic state that is 3 meV an atom lower, which isn't used.", "method": "Plane-wave PAW DFT in our DFT code. rev-vdW-DF2 made the structures and vibrations, from starts that learned potentials proposed, and r²SCAN+rVV10, optB88-vdW and RPBE are single points on those structures. optB88-vdW is close kin to rev-vdW-DF2, so their agreement shows little. RPBE has no dispersion, so it binds large fragments too weakly, to the slab and to each other. A star marks what is adsorbed. Energies are electronic, with no zero-point energy unless they say so. PET-MAD ran with D3 dispersion. The slab is Rh64, with its lowest 32 atoms held, in a cell of 1.01 nm² by 22.5 Å, with a dipole correction. Its k-mesh is 2×2 shifted for structures and 3×3 shifted for energies, which are extrapolated from a Gaussian smearing of 0.2 eV. Each energy had a search for lower electronic states. rev-vdW-DF2's also tested for a magnet, and the other methods have spin only where it found one. In a bond or a structure the slab's atoms are marked (s) and the layer's (l), and z is from the slab's highest atom under the layer alone. Atoms count as bonded within 1.22 times the sum of their covalent radii plus 0.1 Å, and hollows of different stacking aren't told apart. Wavenumbers are with the slab held still, so by the reduced mass the stretch of a bond to one of its atoms is too low, by up to about half where that atom is much the lighter. The layer is held still too, so the stretch of a heavy atom's bond to one of its light atoms can be several times too low. The layer's copies are spectators, and whatever the equation names is added to them. Every structure has that same count, which stay whole on the slab but are arranged anew, and its energy is taken against the layer alone, as its own search arranged it, which needn't be the lowest way. What is added can squeeze the spectators into the rest of a small cell, which can cost more than on a wide face at this coverage. Only a metal atom that is added, bare or in a complex, may bond to spectators, and not if one of its ligands is their like. Any other bond to one counts as another species, and so as another step. Whether such a layer would form, or last at a process's temperature, isn't tested here.", "the_layer_alone_in_rev-vdW-DF2": {"copies_by_their_bonds": {"C to 1 Rh (×3)": 3}}, "known_errors": ["Against 9 binding energies of H, O and small molecules on Ru, Rh and Ir, derived from measurements, the mean absolute error was 0.33 eV (29% of the mean size) in rev-vdW-DF2, 0.49 (43%) in r²SCAN+rVV10, 0.33 (29%) in optB88-vdW and 0.29 (25%) in RPBE. In rev-vdW-DF2, all of them were too strong. RPBE's error is mostly that of NH₃ and two alkanes, which it binds too weakly or not at all. In rev-vdW-DF2, 7 differences between them of over 0.2 eV (0.61 on average) were 25% off, and 100% had the right sign. So rev-vdW-DF2 missed our pass mark (0.2 eV and 25%, with differences under 50% off and 85% right in sign). Trends between faces are barely tested. No measured case had a halogen, a precursor or a large ligand, or was on Mo or a compound.", "That check is of clean faces. Among spectators only two values were checked, water's binding among O on Ru and CO's barrier to burning among O on Rh (with 0.44 of a layer, against the measured 0.5), and the mean absolute error was 0.18 eV (20% of the mean size) in rev-vdW-DF2, 0.33 (37%) in r²SCAN+rVV10, 0.18 (21%) in optB88-vdW and 0.27 (30%) in RPBE. These are too few for a pass.", "A lower arrangement may exist. A fragment that is no step's reactant has seldom had such a start.", "Of 161 random states and tops on covered faces, a search twice as long from another seed found one lower by over 0.1 eV for 29 (18%), by 1.12 eV at most, and only a higher one for 25. It found one for 1 of the 2 that had none.", "In 14 random cases with no spin in the narrower cells, VASP's r²SCAN+rVV10 gave the saddles' heights over their two ends within 0.008 eV of this program's on average (1.0% of their mean size), and 0.04 eV at worst."], "search": "The learned potential PET-MAD relaxed 72 starts, and then 32 changes to the lowest. Another learned potential relaxed the lowest again. DFT relaxed 4 of the proposed structures.", "reaction": "H2O2(g) → H2O2*", "its_energy_eV": {"covered": {"rev-vdW-DF2": -0.6, "r²SCAN+rVV10": -0.76, "optB88-vdW": -0.64, "RPBE": 0.22, "range": "0.98 eV, 177% of their mean size (0.16 eV without RPBE)", "signs": "differ, but only by RPBE's"}, "clean": {"rev-vdW-DF2": -0.63, "r²SCAN+rVV10": -0.79, "optB88-vdW": -0.66, "RPBE": -0.07}}, "rise_from_the_clean_face_eV": {"rev-vdW-DF2": 0.04, "r²SCAN+rVV10": 0.03, "optB88-vdW": 0.02, "RPBE": 0.29, "range": "0.27 eV, of values near zero (0.02 eV without RPBE)", "signs": "too near zero to tell"}, "in_rev-vdW-DF2": {"bonded": "O to 1 Rh", "bonded_on_the_clean_face": "O to 1 Rh", "bonds_to_the_slab_Å": {"O1–Rh(s)": [2.31]}, "own_bonds_Å": {"O1–H2": 0.99, "O1–O3": 1.48, "O3–H4": 1.01}, "bader_charge_e": -0.08, "bader_charges_e": {"O1": -0.57, "H2": 0.55, "O3": -0.56, "H4": 0.5}, "work_function_eV": {"the_layer_alone": 4.13, "with_it": 4.4}, "wavenumbers_cm-1": "89 95 129 146 231 413 513 733 1233 1348 2970 3342", "to_the_nearest_spectators_Å": ["O3–H(l) 2.47", "O1–H(l) 2.55", "O3–H(l) 2.63"], "structure_Å": "O1 0.00 0.00 2.13; H2 -0.99 0.01 2.03; O3 0.23 -1.35 2.70; H4 0.37 -1.86 1.84; Rh(s) 0.22 0.09 -0.16; H(l) 2.53 -0.49 2.42; H(l) -0.44 2.49 2.45; H(l) -1.51 -3.27 2.23"}, "doubts": ["Some of these results are doubtful; see the notes after them."], "notes_on_the_results": {"doubts": ["In rev-vdW-DF2 1 of 3 starts of H2O2* on the clean face didn't stay as they were. The lowest of those became 2 OH*, 2.79 eV below the given state, which may be short-lived."]}, "run_times": ["a search for a fragment's layers with the learned potential PET-MAD (136 atoms): 3,012 s on 16 vCPUs (AMD EPYC).", "anneals by molecular dynamics, and relaxations with a learned potential, and not DFT (88 atoms): 107 s on one shared H100.", "relaxations with a learned potential, and not DFT, 2 runs (88 to 92 atoms): 1 to 2 s each on one shared H100.", "rev-vdW-DF2 relaxation of a slab in our DFT code, 9 runs (88 to 92 atoms): 83 to 214 s each on 16 vCPUs (AMD EPYC, Intel Xeon).", "rev-vdW-DF2 single point on a slab in our DFT code, with a search for lower electronic states, 4 runs (88 to 92 atoms): 24 to 411 s each on 16 vCPUs (AMD EPYC, Intel Xeon).", "a search for a fragment's poses with the learned potential PET-MAD (68 atoms): 229 s on 16 vCPUs (AMD EPYC).", "a search for a fragment's poses among spectators with the learned potential PET-MAD (92 atoms): 408 s on 16 vCPUs (AMD EPYC).", "r²SCAN+rVV10 single point on a slab in our DFT code, with a search for lower electronic states, 2 runs (88 to 92 atoms): 127 to 212 s each on 16 vCPUs (AMD EPYC, Intel Xeon).", "optB88-vdW single point on a slab in our DFT code, with a search for lower electronic states, 2 runs (88 to 92 atoms): 74 to 209 s each on 16 vCPUs (AMD EPYC, Intel Xeon).", "RPBE single point on a slab in our DFT code, with a search for lower electronic states, 2 runs (88 to 92 atoms): 41 to 80 s each on 16 vCPUs (AMD EPYC, Intel Xeon).", "rev-vdW-DF2 force constants of an adsorbate by finite differences in our DFT code (92 atoms): 356 s on 16 vCPUs (AMD EPYC)."]}